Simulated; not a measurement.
{"formula": "Cs3La3ZrSe8", "space_group": "R-3m", "property": "orbital make-up of the electronic states", "method": {"name": "r²SCAN+rVV10, with Löwdin's projections of the states", "program": "our DFT code", "known_error": "In our tests on 61 crystals, our DFT code and VASP agreed within 0.05 eV on a centre and 1 point on a share nine times in ten, but another choice of orbitals often changes a share by 10 to 60% of itself, and typically moves a centre by 0.1 eV, or by 0.3 for an early metal's d and 0.7 for a metal's p."}, "notes": ["Our DFT code projects the states on free atoms' orbitals, made orthogonal by Löwdin's method, and our own script averages over energy, so counts and shares are approximate.", "A shell's centre is the mean energy of the middle 80% of its filled states, over all its element's atoms, and its marks are the means around their 10% and 90% points. Its count includes its share of the bonds, so a formally empty shell has one too.", "Energies are from the valence-band top, and states are counted down to −12 eV, or −17 for Cs 5p, La 5d, Zr 4d and Se 4p. A shell may have gaps between its marks, so its centre is a mean and needn't be a level. Weight in a distant band can pull a mark far out, and the centre too.", "The shares of the highest filled and the lowest empty state are means over any states that are degenerate with them. Those within 0.3 eV can differ, since a flatter band nearby can outweigh that state.", "The rest of the states lies in shells that aren't named, such as most elements' outer s, or in no orbital, as between the atoms. Most metals' empty p shells aren't projected on, so their neighbours' counts and shares take in part of that weight.", "The empty d shell of Cs isn't projected on, so the other atoms' shares take in part of that weight.", "The d shell of La is wide enough to take in part of the neighbours' states, so its weight in the filled states can be too high.", "The f shell of La is empty in the free atom, so its count is mixed in from other states, and its weight in the filled states depends much on the projection.", "These states are calculated without spin–orbit coupling, which would split Cs 5p and Se 4p.", "The remaining notes are on the crystal's structure and ground state.", "The gap in r²SCAN+rVV10 is typically 20 to 30% too narrow, by our tests."], "values": {"filled_shells": {"Cs 5p": {"electrons_per_atom": 6.0, "centre_eV": -7.9, "lower_mark_eV": -8.2, "upper_mark_eV": -7.7}, "La 5d": {"electrons_per_atom": 1.7, "centre_eV": null, "lower_mark_eV": null, "upper_mark_eV": -0.8}, "La 4f": {"electrons_per_atom": 0.2, "centre_eV": -0.7, "lower_mark_eV": -3.5, "upper_mark_eV": -0.2}, "Zr 4d": {"electrons_per_atom": 2.5, "centre_eV": null, "lower_mark_eV": null, "upper_mark_eV": -1.3}, "Se 4p": {"electrons_per_atom": 4.8, "centre_eV": -1.28, "lower_mark_eV": -2.4, "upper_mark_eV": -0.3}}, "shares_within_0.3_eV_of_the_valence_band_top_percent": {"Se 4p": 90, "La 4f": 4, "La 5d": 2, "the rest": 4}, "shares_within_0.3_eV_of_the_conduction_band_bottom_percent": {"Zr 4d": 44, "La 5d": 34, "Se 4p": 11, "La 4f": 2, "the rest": 9}, "shares_of_the_highest_filled_state_percent": {"Se 4p": 92, "La 4f": 6, "the rest": 2}, "shares_of_the_lowest_empty_state_percent": {"La 5d": 40, "Zr 4d": 39, "Se 4p": 9, "the rest": 12}}, "structure": {"cell": {"a": 8.621, "c": 25.359}, "sites": [["Cs", "9d", 0.5, 0, 0.5], ["La", "9e", 0.5, 0, 0], ["Zr", "3a", 0, 0, 0], ["Se", "6c", 0, 0, 0.2685], ["Se", "18h", 0.1524, 0.8476, 0.0605]], "relaxed_in": "r²SCAN+rVV10", "starting_structure": "a calculated one from the Alexandria database"}, "ground_state": {"method": "r²SCAN+rVV10", "program": "our DFT code", "energy_above_hull_meV_per_atom": 35, "magnetic_order": "none"}, "notes_on_the_results": {"notes": ["Part of La 5d lies far down, among the s bands, which pull its lower mark down to −10.8 eV, and can pull its centre too, which comes out at −2.44 eV, so neither is given as a value.", "Part of Zr 4d lies far down, among the s bands, which pull its lower mark down to −7.4 eV, and can pull its centre too, which comes out at −2.07 eV, so neither is given as a value.", "The highest energy at which Cs 5p holds most of the states is −7.68 eV, and the next band begins 4.65 eV above that."]}, "run_times": {"this_property": ["Our DFT code, r²SCAN+rVV10 single point with density of states (15 atoms, 4×4×4 k-mesh, 8×8×8 k-mesh for the density of states): 82 s on 16 vCPUs (Intel Xeon)."]}}